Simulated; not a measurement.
{"formula": "Ba2WO3F4", "space_group": "Cc", "property": "Pockels effect", "method": {"name": "r²SCAN perturbation theory for χ⁽²⁾, the Raman tensors, the Born charges and the vibrations at Γ, in a clamped cell at 0 K and at low optical frequency", "program": "The DFT code, with our own scripts for combining those by Veithen, Gonze and Ghosez's formula", "known_error": "In our tests on ten bulk crystals with gaps over 1.5 eV in r²SCAN, a main entry was typically 16% from the measured one and 0.6 to 1.3 times it, but three or four times off against films of AlN and GaN, and other entries were rougher."}, "notes": ["r is in Voigt's notation, with x along a, y along b and z normal to both. Symmetry gives the entries that aren't listed, and all change sign in the inverted crystal.", "Each largest value is over all polarisations of the light and directions of the field. The field's sense, which isn't given, is the one that makes r positive, and its parts' signs follow that.", "A field E changes the refractive index n by −n³rE/2.", "The electrons' and the ions' parts are given for the six largest entries only.", "The values leave out spin–orbit coupling.", "The remaining notes are on the crystal's structure and ground state.", "In a wide-gap oxide of Ti, V, Nb, Ta, Mo or W, the gap in r²SCAN is typically 0 to 15% below the measured edge of absorption, by our tests.", "With spin–orbit coupling a gap in r²SCAN is usually too narrow, so it needn't be nearer the real one than the gap without."], "values": {"largest_r_pm_per_V": 8.53, "largest_n3r_pm_per_V": 49.7, "largest_n3r_over_the_permittivity_along_the_field_pm_per_V": 2.59, "of_the_largest_r": {"light_polarised": "at θ = 15° from z and φ = 180° from x", "field": "at θ = 27° from z and φ = 180° from x", "electrons_part_pm_per_V": 0.79, "ions_part_pm_per_V": 7.75, "clamped_permittivity_along_the_field": 19.4, "vibrations_that_give_most": [{"frequency_cm-1": 165, "part_pm_per_V": 2.35, "kinetic_energy": "84% on F"}, {"frequency_cm-1": 648, "part_pm_per_V": 1.14, "kinetic_energy": "95% on O"}, {"frequency_cm-1": 187, "part_pm_per_V": 0.99, "kinetic_energy": "67% on F and 23% on O"}]}, "of_the_largest_n3r_over_the_permittivity": {"light_polarised": "at θ = 20° from z and φ = 152° from x", "field": "at θ = 30° from z and φ = 123° from x", "refractive_index": 1.798, "r_pm_per_V": 7.8, "electrons_part_pm_per_V": 0.79, "ions_part_pm_per_V": 7.01, "clamped_permittivity_along_the_field": 17.5, "vibrations_that_give_most": [{"frequency_cm-1": 165, "part_pm_per_V": 1.9, "kinetic_energy": "84% on F"}, {"frequency_cm-1": 187, "part_pm_per_V": 0.99, "kinetic_energy": "67% on F and 23% on O"}]}, "r_pm_per_V": {"r33": 7.08, "r23": 4.52, "r31": -3.56, "r21": -3.13, "r53": -2.0, "r42": 1.94, "r51": 1.13, "r62": -0.25, "r11": 0.19, "r13": 0.0}, "electrons_parts_pm_per_V": {"r33": 0.76, "r23": 0.58, "r31": -0.28, "r21": -0.12, "r53": -0.23, "r42": 0.51}, "ions_parts_pm_per_V": {"r33": 6.32, "r23": 3.94, "r31": -3.28, "r21": -3.01, "r53": -1.77, "r42": 1.43}, "refractive_indices_for_light_polarised": {"along b": 1.68, "at θ = 53° from z and φ = 0° from x": 1.694, "along c": 1.815}}, "structure": {"cell": {"a": 11.481, "b": 9.438, "c": 7.186, "beta": 126.06}, "sites": [["Ba", "4a", 0, 0.1181, 0], ["Ba", "4a", 0.2076, 0.3246, 0.6716], ["W", "4a", 0.3827, 0.031, 0.5483], ["O", "4a", 0.0583, 0.4077, 0.1783], ["O", "4a", 0.2833, 0.1835, 0.3929], ["O", "4a", 0.3674, 0.0607, 0.7919], ["F", "4a", 0.0022, 0.1507, 0.3785], ["F", "4a", 0.1886, 0.0834, 0.893], ["F", "4a", 0.32, 0.4628, 0.0567], ["F", "4a", 0.4619, 0.1664, 0.1905]], "relaxed_in": "r²SCAN", "starting_structure": "a calculated one from the Materials Project"}, "ground_state": {"method": "r²SCAN", "program": "dft", "energy_above_hull_meV_per_atom": 0, "magnetic_order": "none"}, "notes_on_the_results": {"notes": ["The electrons' response keeps r²SCAN's own gap, which is about 4.3 eV on its k-mesh, though a mesh can miss the band edges. The cell is clamped, as above its acoustic resonances, so the part that a piezoelectric strain adds is left out.", "The product n³r is largest for about the same light and field as r."]}, "run_times": {"this_property": ["r²SCAN DFPT Raman tensors and χ⁽²⁾ with their ground state (20 atoms, 3×3×3 k-mesh, further k-points of its own for the field's response): 3.1 min on 16 vCPUs (AMD EPYC).", "r²SCAN DFPT Γ-point phonons, permittivity and Born charges with their ground state (20 atoms, 32 k-points, further k-points of its own for the field's response): 57 s on 16 vCPUs (AMD EPYC).", "Together these used 65 vCPU-minutes."]}}